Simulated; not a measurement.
{"material": "amorphous Al₆₃Hf₂₅Si₁₂ oxynitride with 40% N", "family": "amorphous high-κ oxides", "design": {"base": "Al", "second": "Si", "second_percent": 12, "third": "Hf", "third_percent": 25, "fourth": null, "fourth_percent": 0, "nitrogen": 40}, "nominal_atomic_percent": {"Al": 26.2, "Hf": 10.4, "N": 23.36, "O": 35.04, "Si": 4.99}, "method": "One cell of this glass, which learned potentials quenched from the melt and DFT then relaxed. One cell's values scatter about the glass's. Springs kept the hot anions from pairing. So fast a quench leaves more disorder than a real glass has, and the composition may really crystallise or unmix. VASP then calculated the cells in r²SCAN+rVV10 at one k-point, without spin. A cell counts as relaxed if no force is over 0.15 eV/Å. A learned potential proposes how the ions follow a strain or a field, and directions in which it slides are pinned. That can leave one cell's modulus a fifth too high. The moduli are Voigt's averages, an upper bound. Neighbours are counted within 1.32 times the cation's usual distance to its three nearest anions, and their means are over the cations. The mean bond length averages each kind of bond's median. The formation energy is from the elements' crystals and molecules, whose runs had their own cutoff and k-meshes, with no correction. The electrons' responses are plain r²SCAN's. The spectrum is of independent electrons on a finer mesh, with the empty bands raised by HSE06's shift. Tauc's line is fitted where α is 30,000 to 200,000 per cm, and no gap is given where it ends well below the cells' lowest transitions. The index is at 633 nm, from ε∞ in a finite field, with that spectrum's dispersion.", "check_against_measurements": {"summary": "Against measurements on dense films and bulk glasses of oxides and oxynitrides, this method's mean error, and its root-mean-square error in a change, were: density 1% low and 5% (45 cases); Young's modulus 18% low and 21% (29 cases); index 1% high and 3% (34 cases); dielectric constant κ 3% low and 37% (76 cases); Tauc gap 13% low and 23% (31 cases, and 1 with no value). Over amorphous materials of all sorts, they were 1% high and 2% for 50 bond lengths, and 1% high and 13% for 53 coordination numbers. No formation energy or thermal conductivity was compared.", "properties": {"density": {"bar": "met", "least_change_taken_as_resolved": "12%"}, "Young's modulus": {"bar": "missed, with an error in a change of 21% (23% among films), against a bar of 11% and 64% for predicting no change", "least_change_taken_as_resolved": "26%"}, "refractive index": {"bar": "missed, with an error in a change of 4.1% among films, against a bar of 3.5% and 19% for predicting no change", "least_change_taken_as_resolved": "7%"}, "dielectric constant κ": {"bar": "missed, with an error in a change of 37% (45% among films), against a bar of 15% and 90% for predicting no change", "least_change_taken_as_resolved": "57%"}, "Tauc gap": {"bar": "missed, with an error in a change of 23%, against a bar of 9% and 39% for predicting no change", "least_change_taken_as_resolved": "26%"}, "mean bond length": {"bar": "missed, with an error in a change of 2.7% among films, against a bar of 2% and 22% for predicting no change", "least_change_taken_as_resolved": "4%"}, "mean coordination number": {"bar": "missed, with an error in a change of 13% (15% among films), against a bar of 10% and 69% for predicting no change", "least_change_taken_as_resolved": "17%"}}}, "atoms_in_the_cell": {"Al": 27, "Hf": 10, "N": 23, "O": 36, "Si": 5}, "density_g_per_cm3": 5.095, "youngs_modulus_gpa": 160.064, "mean_coordination": 4.786, "mean_bond_length_angstrom": 1.914, "formation_energy_ev_per_atom": -2.489, "static_dielectric_constant": 13.286, "refractive_index": 1.986, "tauc_gap_ev": 4.215, "bulk_modulus_gpa": 122.711, "shear_modulus_gpa": 62.398, "electronic_dielectric_constant": 3.817, "hse06_gap_between_levels_at_gamma_ev": 4.107, "failures": [], "structure_from_the_learned_potential": {"cubic_cell_side_angstrom": 10.53, "positions_angstrom": {"Al": [[1.9, 4.629, 4.653], [4.799, 1.544, 7.943], [9.707, 4.863, 1.31], [2.897, 10.504, 3.783], [1.857, 9.64, 0.784], [8.616, 2.359, 1.485], [3.348, 4.257, 0.198], [9.329, 8.055, 5.866], [7.109, 1.438, 6.056], [3.74, 1.244, 1.45], [6.131, 9.261, 5.05], [6.226, 3.87, 9.149], [6.695, 4.286, 1.14], [5.237, 9.301, 1.95], [6.77, 1.008, 2.729], [1.19, 3.45, 2.151], [4.4, 6.881, 4.469], [2.506, 0.666, 8.624], [1.005, 1.778, 0.23], [10.463, 0.75, 7.138], [2.29, 6.313, 6.398], [6.55, 0.794, 10.268], [10.211, 0.294, 2.939], [8.136, 10.136, 7.841], [4.63, 1.573, 4.837], [9.936, 5.375, 6.514], [6.177, 8.324, 9.539]], "Hf": [[4.745, 4.157, 6.169], [1.3, 6.706, 0.978], [1.542, 3.532, 7.841], [3.325, 9.516, 6.501], [0.438, 8.581, 8.353], [3.254, 6.84, 9.145], [8.845, 5.983, 9.11], [9.065, 2.597, 9.022], [7.523, 5.706, 3.91], [6.14, 6.806, 6.884]], "N": [[5.485, 0.511, 1.217], [10.266, 3.066, 1.062], [7.801, 4.244, 10.032], [5.664, 5.548, 4.964], [8.575, 1.476, 7.36], [3.113, 3.324, 5.239], [3.384, 6.072, 0.764], [6.69, 9.562, 3.226], [0.532, 2.032, 8.948], [9.996, 6.269, 0.172], [9.475, 9.629, 9.194], [5.479, 2.256, 6.448], [4.856, 8.023, 5.837], [2.549, 2.812, 1.064], [1.408, 10.208, 7.546], [1.803, 8.183, 10.068], [2.572, 6.396, 4.515], [9.809, 6.994, 7.432], [1.128, 4.933, 6.303], [8.372, 1.208, 0.011], [0.255, 0.121, 1.1], [5.433, 8.04, 0.605], [4.11, 10.449, 8.041]], "O": [[0.718, 2.137, 6.234], [1.173, 0.861, 3.765], [3.19, 2.398, 8.259], [6.021, 2.082, 9.121], [2.517, 0.556, 10.407], [3.155, 9.958, 2.04], [6.125, 4.818, 7.687], [0.135, 7.387, 4.892], [1.258, 8.002, 2.449], [9.447, 9.404, 3.634], [6.949, 10.197, 6.354], [4.939, 7.56, 8.489], [6.858, 2.647, 1.765], [7.575, 7.653, 5.609], [8.26, 4.628, 2.286], [8.441, 9.234, 1.17], [2.849, 0.896, 5.48], [8.749, 5.097, 5.279], [8.703, 1.242, 2.83], [9.726, 4.355, 8.038], [3.668, 5.563, 7.241], [2.301, 7.708, 7.422], [3.796, 1.534, 3.225], [4.531, 7.639, 2.88], [4.62, 10.243, 4.773], [5.103, 4.146, 10.463], [7.325, 7.246, 8.686], [0.78, 5.176, 2.267], [8.157, 7.257, 2.94], [2.228, 9.035, 4.592], [2.268, 4.876, 9.343], [6.765, 9.935, 9.129], [9.541, 9.638, 6.62], [1.04, 3.275, 3.888], [5.871, 5.592, 2.02], [6.469, 1.646, 4.342]], "Si": [[9.295, 10.261, 0.202], [1.768, 2.076, 4.948], [1.466, 7.71, 4.056], [8.184, 8.852, 2.75], [4.818, 6.742, 1.49]]}}, "structure_relaxed_by_dft": {"cubic_cell_side_angstrom": 10.5, "positions_angstrom": {"Al": [[1.889, 4.619, 4.638], [4.783, 1.538, 7.93], [9.686, 4.861, 1.288], [2.896, 10.462, 3.785], [1.853, 9.612, 0.797], [8.585, 2.394, 1.517], [3.329, 4.24, 0.182], [9.292, 8.046, 5.815], [7.1, 1.432, 6.04], [3.736, 1.242, 1.445], [6.126, 9.213, 5.039], [6.216, 3.856, 9.109], [6.658, 4.265, 1.125], [5.197, 9.269, 1.934], [6.739, 1.0, 2.717], [1.183, 3.452, 2.143], [4.385, 6.865, 4.444], [2.497, 0.67, 8.619], [1.01, 1.776, 0.241], [10.438, 0.755, 7.139], [2.304, 6.292, 6.386], [6.538, 0.795, 10.244], [10.175, 0.29, 2.95], [8.119, 10.105, 7.821], [4.616, 1.563, 4.829], [9.905, 5.355, 6.48], [6.143, 8.315, 9.488]], "Hf": [[4.737, 4.142, 6.139], [1.306, 6.7, 0.973], [1.521, 3.523, 7.823], [3.319, 9.495, 6.499], [0.43, 8.558, 8.31], [3.258, 6.832, 9.133], [8.818, 5.964, 9.065], [9.047, 2.592, 9.018], [7.492, 5.676, 3.876], [6.124, 6.778, 6.86]], "N": [[5.469, 0.501, 1.212], [10.241, 3.067, 1.04], [7.784, 4.23, 10.01], [5.643, 5.54, 4.935], [8.556, 1.478, 7.351], [3.102, 3.317, 5.212], [3.366, 6.044, 0.768], [6.659, 9.524, 3.21], [0.541, 2.001, 8.928], [9.983, 6.246, 0.134], [9.461, 9.628, 9.17], [5.465, 2.243, 6.435], [4.836, 7.991, 5.815], [2.542, 2.809, 1.07], [1.415, 10.183, 7.525], [1.809, 8.181, 10.042], [2.564, 6.376, 4.493], [9.75, 6.972, 7.388], [1.131, 4.925, 6.289], [8.348, 1.22, 0.039], [0.258, 0.124, 1.115], [5.393, 8.007, 0.576], [4.104, 10.409, 8.055]], "O": [[0.713, 2.134, 6.223], [1.168, 0.85, 3.766], [3.184, 2.403, 8.249], [6.009, 2.078, 9.099], [2.518, 0.562, 10.402], [3.159, 9.911, 2.045], [6.142, 4.793, 7.644], [0.116, 7.346, 4.86], [1.25, 7.995, 2.445], [9.405, 9.368, 3.646], [6.94, 10.166, 6.334], [4.923, 7.549, 8.43], [6.812, 2.64, 1.771], [7.535, 7.657, 5.547], [8.253, 4.574, 2.267], [8.419, 9.21, 1.167], [2.843, 0.893, 5.475], [8.691, 5.059, 5.27], [8.676, 1.247, 2.838], [9.724, 4.329, 8.017], [3.685, 5.545, 7.227], [2.281, 7.676, 7.418], [3.778, 1.524, 3.219], [4.516, 7.62, 2.86], [4.606, 10.2, 4.771], [5.087, 4.15, 10.418], [7.3, 7.236, 8.655], [0.773, 5.178, 2.259], [8.141, 7.215, 2.888], [2.213, 9.005, 4.602], [2.246, 4.873, 9.31], [6.762, 9.915, 9.103], [9.534, 9.609, 6.61], [1.029, 3.263, 3.875], [5.861, 5.569, 2.02], [6.445, 1.639, 4.332]], "Si": [[9.274, 10.247, 0.211], [1.759, 2.066, 4.932], [1.458, 7.683, 4.049], [8.148, 8.819, 2.741], [4.801, 6.717, 1.476]]}}, "run_times": ["melt and quench on the learned potential PET-MAD-S 1.6 (with VASP's single points, to correct its pressure), 6 runs (101 atoms): 6,458 to 7,027 s each on 4 vCPUs (AMD EPYC).", "r²SCAN+rVV10 relaxation in VASP, 6 runs (101 atoms): 286 to 492 s each on 16 vCPUs (AMD EPYC, Intel Xeon).", "r²SCAN response to a field in VASP, 4 runs (101 atoms): 486 to 1,823 s each on 16 vCPUs (AMD EPYC, Intel Xeon).", "r²SCAN+rVV10 force constants in VASP, 4 runs (101 atoms): 552 to 612 s each on 16 vCPUs (AMD EPYC, Intel Xeon).", "r²SCAN+rVV10 elastic constants in VASP, 6 runs (101 atoms): 868 to 1,359 s each on 16 vCPUs (AMD EPYC).", "HSE06 levels in VASP, 4 runs (101 atoms): 115 to 201 s each on 16 vCPUs (AMD EPYC, Intel Xeon).", "r²SCAN optical spectrum in VASP, 4 runs (101 atoms): 454 to 822 s each on 16 vCPUs (AMD EPYC, Intel Xeon)."]}